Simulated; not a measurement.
{"formula": "Ag2CuAsS4", "space_group": "I-4", "property": "spin–orbit splittings at the band edges", "method": {"name": "r²SCAN with spin–orbit coupling", "program": "dft", "known_error": "In our tests on 11 semiconductors with no atom heavier than tellurium, r²SCAN's split-off energies were typically 5% under the measured ones (in Carrier and Wei, arXiv:cond-mat/0403409), while its gaps are usually too narrow, and its spin splittings have had only one test against measurement (Sakano et al., arXiv:1205.3005)."}, "notes": ["The bands, and so the gap, were made self-consistent with spin–orbit coupling, with no atom moved.", "Coordinates of k are in the reciprocal axes of the conventional cell.", "The remaining notes are on the crystal's structure and ground state.", "r²SCAN puts Cu's and Ag's filled d levels too high, so such a compound's gap is typically 0.6 to 1.1 eV too narrow, and can close."], "caution": "Some of these results are doubtful; see the notes after them.", "values": {"r²SCAN_gap_without_the_coupling_eV": 0.6, "r²SCAN_gap_with_the_coupling_eV": 0.56, "valence_top_at": "near k = (0.01, 0, 0)", "conduction_bottom_at": "Γ", "valence_spin_splitting_meV": 6, "valence_spin_splitting_coefficient_α_eV_Å": 0.25, "conduction_spin_splitting_meV": 0, "conduction_spin_splitting_coefficient_α_eV_Å": "under 0.05"}, "structure": {"cell": {"a": 5.698, "c": 10.337}, "sites": [["Ag", "2a", 0, 0, 0], ["Ag", "2c", 0, 0.5, 0.25], ["Cu", "2b", 0, 0, 0.5], ["As", "2d", 0, 0.5, 0.75], ["S", "8g", 0.2044, 0.2574, 0.6251]], "relaxed_in": "r²SCAN", "starting_structure": "a calculated one from the Alexandria database"}, "ground_state": {"method": "r²SCAN", "program": "dft", "energy_above_hull_meV_per_atom": 13, "magnetic_order": "none"}, "notes_on_the_results": {"notes": ["r²SCAN's gap with the coupling, 0.56 eV, is well under HSE06's with spin–orbit coupling, 1.30, which can make the spin splittings many times too large.", "Without the coupling, neither edge is a threefold level that lies clear of the other bands, so no split-off energy is given.", "Spins at the valence edge: the band's two branches lie 6.0 meV apart. The edge lies 0.011 Å⁻¹ from Γ, where time reversal makes them meet, and 1.6 meV higher than the band there. Near Γ they part by 2αk, with a linear coefficient α of 0.25 eV Å across [0 0 1] and next to nothing along it. The spins turn the opposite way to k as k goes round the point, in Dresselhaus's pattern. Their component along any one axis makes up at most 50% of their squared length, with each direction of k weighted by its splitting squared.", "Spins at the conduction edge: the band's two branches lie within 1 meV of each other. Near Γ they have no splitting that is linear in k, or one with a coefficient under 0.05 eV Å."]}, "run_times": {"this_property": ["r²SCAN+SOC single point with band energies (8 atoms, 5×5×5 k-mesh, with a search for the band edges): 71 s on 16 vCPUs (AMD EPYC)."]}}